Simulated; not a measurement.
{"formula": "HfTiZn2", "space_group": "P4/mmm", "property": "orbital make-up of the electronic states", "method": {"name": "r²SCAN, with Löwdin's projections of the states", "program": "our DFT code", "known_error": "In our tests on 61 crystals, our DFT code and VASP agreed within 0.05 eV on a centre and 1 point on a share nine times in ten, but another choice of orbitals often changes a share by 10 to 60% of itself, and typically moves a centre by 0.1 eV, or by 0.3 for an early metal's d and 0.7 for a metal's p."}, "notes": ["Our DFT code projects the states on free atoms' orbitals, made orthogonal by Löwdin's method, and our own script averages over energy, so counts and shares are approximate.", "A shell's centre is the mean energy of the middle 80% of its filled states, over all its element's atoms, and its marks are the means around their 10% and 90% points. Its count includes its share of the bonds, so a formally empty shell has one too.", "In our tests against measurement (in arXiv:1505.05245 and arXiv:2007.11150), r²SCAN put the d states of Zn and Cd 1.6 to 3.2 eV too high.", "Energies are from the Fermi level, and states are counted down to −17 eV. A shell may have gaps between its marks, so its centre is a mean and needn't be a level. Weight in a distant band can pull a mark far out, and the centre too.", "Densities of states are of both spins, and are converged to about 5%, except beside narrow peaks and in dips. Those at the Fermi level are averaged over about 0.1 eV, so beside a steep edge they take in its tail.", "The rest of the states lies in shells that aren't named, such as most elements' outer s, or in no orbital, as between the atoms. Most metals' empty p shells aren't projected on, so their neighbours' counts and shares take in part of that weight.", "These states are calculated without spin–orbit coupling, which would split Hf 5d.", "The remaining notes are on the crystal's structure and ground state.", "A non-collinear magnetic order, of which none was calculated, may be lower.", "r²SCAN can give a metal moments that are too large, or that the real one lacks, and can choose the wrong order."], "values": {"filled_shells": {"Hf 5d": {"electrons_per_atom": 3.7, "centre_eV": -2.0, "lower_mark_eV": -5.5, "upper_mark_eV": -0.5}, "Ti 3d": {"electrons_per_atom": 3.1, "centre_eV": -1.48, "lower_mark_eV": -4.2, "upper_mark_eV": -0.4}, "Zn 3d": {"electrons_per_atom": 9.9, "centre_eV": -7.29, "lower_mark_eV": -7.5, "upper_mark_eV": -7.0}}, "states_at_the_fermi_level_per_eV_per_atom": 0.42, "mean_states_per_eV_per_atom_in_ranges_from_the_fermi_level": {"−1.5 to 0 eV": 0.75, "−0.3 to 0 eV": 0.45, "0 to 0.3 eV": 0.5, "0 to 1.5 eV": 0.64}, "shares_at_the_fermi_level_percent": {"Ti 3d": 45, "Hf 5d": 36, "Zn 3d": 1, "the rest": 17}, "states_at_the_fermi_level_per_eV_per_atom_of_its_element": {"Hf 5d": 0.61, "Ti 3d": 0.76, "Zn 3d": 0.011}}, "structure": {"cell": {"a": 4.162, "c": 3.85}, "sites": [["Hf", "1a", 0, 0, 0], ["Ti", "1c", 0.5, 0.5, 0], ["Zn", "2e", 0, 0.5, 0.5]], "relaxed_in": "r²SCAN", "starting_structure": "a calculated one from the Alexandria database"}, "ground_state": {"method": "r²SCAN", "program": "our DFT code", "energy_above_hull_meV_per_atom": 34, "magnetic_order": "antiferromagnetic"}, "notes_on_the_results": {"notes": ["Within 1.5 eV of the Fermi level the density of states, per eV and atom and averaged over about 0.1 eV, is highest (1.11) at −1.00 eV. It stays above half of that from −2.12 to −0.38 eV, which reaches beyond those 1.5 eV. Within 1.5 eV of the Fermi level it is lowest (0.42) at the Fermi level."]}, "run_times": {"this_property": ["Our DFT code, r²SCAN single point with density of states (8 atoms, 405 k-points, 2,304-point k-mesh for the density of states, spin-polarised): 32 s on 16 vCPUs (Intel Xeon)."]}}